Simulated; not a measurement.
{"formula": "Pd3Se2", "space_group": "R32", "property": "surface energy and work function", "of": {"face": "(0 1 -1 2)", "terminations": ["half a plane of Pd, with Pd at 0.81 Å and 2 Se at 1.61 Å beneath it as cut", "half a plane of Pd, with Pd at 0.80 Å and 2 Se at 1.61 Å beneath it as cut"]}, "method": {"name": "r²SCAN on a slab", "program": "dft", "known_error": "In our r²SCAN tests, work functions were 0.2 eV too low on average and up to 0.7 (37 faces of 16 crystals), and five elements' mean surface energies within 21% of measurement; compounds' are untested."}, "notes": ["The surface stress is rough: in our test on one face of a metal, it went from 0.8 to 1.9 N/m with the mesh and the thickness.", "The cut leaves half of one plane on each side, and a face that ends in a whole plane can have very different values.", "The cut breaks 13.6 Pd–Pd (2.78 to 2.80 Å) and 13.6 Pd–Se (2.54 to 2.56 Å) bonds per nm², for the two new faces together.", "The slab's two sides differ, so its energy and stress are their means, and any pair of numbers is in the order of the terminations.", "The slab is bare and stoichiometric. A learned potential (PET-OMat) chose its cut and starting positions, from which r²SCAN relaxed it, with its middle held. A reconstruction may have been missed, and no other thickness was tried."], "caution": "Some of these results are doubtful; see the notes after them.", "structure": {"cell": {"a": 6.458, "c": 7.854}, "sites": [["Pd", "9d", 0.2504, 0, 0], ["Se", "6c", 0, 0, 0.2528]], "relaxed_in": "r²SCAN", "starting_structure": "a calculated one from the Open Quantum Materials Database", "slab": {"atoms": 50, "thickness_A": 16.1, "surface_cell": {"a": 4.56, "b": 12.92, "gamma": 90.0}}}, "values": {"mean_surface_energy_J_per_m2": 0.75, "work_function_eV": [5.03, 5.04], "mean_tensile_surface_stress_averaged_over_directions_N_per_m": 0.7, "outer_atoms_move_out_from_slab_middle_A": [{"Pd": -0.99}, {"Pd": -1.0}]}, "ground_state": {"method": "r²SCAN", "program": "dft", "energy_above_hull_meV_per_atom": 16, "magnetic_order": "none"}, "notes_on_the_results": {"notes": ["Relaxing forms new Pd–Se bonds of 2.63 Å in place of severed ones.", "It moves Pd atoms by up to 1.8 Å, so the values are of a face that has rearranged, and may no longer end as it was cut.", "Another cut of this face gives 0.78 J/m².", "The remaining notes are on the crystal's structure and ground state.", "Learned potentials relaxed some other structures of this formula and put them higher, and DFT didn't calculate them, so one may still be lower."]}, "run_times": {"this_property": ["The learned potential PET-OMat, first guess at the structure, which DFT may not use (5 atoms): 7 s on 4 vCPUs (AMD EPYC).", "The learned potential PET-OMat, screening and relaxations of candidate slabs, 3 runs (at most 112 atoms): from 39 s (1 face) to 4.2 min (12 faces) on 16 vCPUs, summing to 6.1 min.", "r²SCAN relaxation in a fixed cell, 2 runs (cell with vacuum): 4 s (15 atoms, 64 k-points, 4 steps) and 9 s (50 atoms, 24 k-points, 6 steps) on one H100 GPU.", "r²SCAN single point, 3 runs: from 63 s (5 atoms, 2,160 k-points) to 2.9 min (10 atoms, 1,260 k-points) on 4 vCPUs (Intel Xeon 6975P-C), summing to 5.2 min.", "r²SCAN single point (50 atoms, 60 k-points, cell with vacuum): 10 s on one H100 GPU.", "r²SCAN relaxation in a fixed cell, 3 runs (cell with vacuum): from 55 s (25 atoms, 48 k-points, 4 steps) to 3.6 min (50 atoms, 24 k-points, 7 steps) on 16 vCPUs (AMD EPYC), summing to 5.6 min.", "r²SCAN single point, 4 runs: from 48 s (25 atoms, 108 k-points, cell with vacuum) to 4.0 min (50 atoms, 60 k-points, cell with vacuum) on 16 vCPUs (AMD EPYC), summing to 7.5 min.", "r²SCAN single point, 2 runs (5 atoms, 2,268 k-points): 2.2 min each on 4 vCPUs (AMD EPYC).", "Together these used 5.8 vCPU-hours and 22 s of an H100.", "These runs were for 5 cuts of its faces together."]}}